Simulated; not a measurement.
{"material": "amorphous Zn₀.₉Si₀.₁O₁.₁ on GaN", "family": "amorphous insulators on GaN and silicon carbide", "design": {"channel": "GaN", "host": "Zn", "guest": "Si", "share": 0.1, "nitrogen": 0}, "what": "one cell of amorphous Zn₀.₉Si₀.₁O₁.₁", "formula": "Zn58O72Si7", "method": "Quenched from the melt with the learned potential PET-MAD, which also gave the vibrations, and relaxed with its cell in r²SCAN (our DFT code). The gap with vibrations is from one snapshot, so its difference from the gap at rest is noisy. A gap is at Γ. It passes over one filled level for every 20 anions, and up to as many empty ones that are spread over fewer than ten atoms. The optical permittivity is from r²SCAN in VASP.", "check_against_measurements": {"summary": "Barriers for holes were compared with 18 photoemission values from three groups, mostly of simple oxides on GaN. A change of insulator within one group's values was 0.63 eV off, against 1.03 eV for predicting no change, but among the metal oxides alone it was hardly better than predicting no change. Barriers for electrons failed the same check (1.6 eV off, no better than no change), and oxynitrides, the interface's own dipole and the other properties are unchecked.", "properties": {"barrier for holes": {"bar": "missed, with an error in a change of 0.63 eV, where 0.5 was allowed and predicting no change gives 1.03", "least_change_taken_as_resolved": "0.65 eV"}}, "failed": {"barrier for electrons": "an error in a change of 1.63 eV, against a bar of 0.50 and 1.60 for predicting no change"}}, "known_limit": "Against 12 measured cases on GaN and SiC, ten of this method's conduction edges were within about 0.8 eV, as often high as low. MgO's was about 3 eV too low, and that of an oxide of Al and Ti 1.5 eV too high. So a change in the barrier for electrons between insulators was no better than predicting none.", "caveats": ["By our own rule, a cell is partly crystallised if its cations' strongest Bragg peak is over half a perfect crystal's. Glassy ones have 0.15 to 0.4 of it, and some lie between.", "The hybrid's gaps of these glasses can miss those of real films by about 2 eV either way. Silica's is 9.9 eV against a measured 8.9 (Afanas'ev and Stesmans, 2000), and MgO's barriers on GaN are 2.3 eV for holes and 0.1 for electrons, against a measured 1.2 and 2.8 (Supardan and colleagues, 2019)."], "quench_ps": 15.9, "partly_crystallised": false, "density_g_cm3": 5.018, "optical_permittivity_zz": 3.805, "gap_ev": {"r2scan": 1.667, "hse06": 2.907, "dielectric_dependent_pbe0": 3.76, "dielectric_dependent_pbe0_with_vibrations": 3.436}, "cations": {"Si": {"anions_around": 4.0, "median_bond_angstrom": 1.633}, "Zn": {"anions_around": 3.931, "median_bond_angstrom": 1.979}}, "largest_force_left_ev_angstrom": 0.062, "structure_from_learned_potential": {"lattice_angstrom": [[11.951, 0.0, 0.0], [0.0, 11.951, 0.0], [0.0, 0.0, 11.951]], "sites_fractional": [["O", 0.6843, 0.4475, 0.1753], ["Zn", 0.0171, 0.5473, 0.6012], ["O", 0.4639, 0.8605, 0.9616], ["Zn", 0.7179, 0.287, 0.7995], ["O", 0.9252, 0.0894, 0.3512], ["O", 0.1529, 0.5353, 0.5119], ["O", 0.3446, 0.6337, 0.0871], ["O", 0.2599, 0.9316, 0.7639], ["O", 0.799, 0.5182, 0.9511], ["O", 0.1741, 0.9443, 0.9556], ["Zn", 0.6206, 0.3675, 0.5978], ["O", 0.1577, 0.7273, 0.3935], ["Zn", 0.4077, 0.9121, 0.6691], ["Zn", 0.7749, 0.8088, 0.352], ["Si", 0.1408, 0.5931, 0.3873], ["Zn", 0.6077, 0.6503, 0.4766], ["O", 0.8615, 0.6679, 0.1365], ["Zn", 0.3109, 0.8586, 0.914], ["O", 0.6686, 0.0149, 0.0688], ["Zn", 0.7514, 0.1286, 0.9983], ["O", 0.1688, 0.6924, 0.7103], ["Zn", 0.5999, 0.2114, 0.4159], ["Zn", 0.877, 0.6036, 0.434], ["O", 0.5459, 0.801, 0.4439], ["Zn", 0.6151, 0.8997, 0.5467], ["Zn", 0.0488, 0.8686, 0.0289], ["Zn", 0.4833, 0.4532, 0.3966], ["O", 0.6114, 0.0605, 0.5398], ["Zn", 0.7666, 0.8708, 0.0964], ["O", 0.2613, 0.356, 0.9742], ["Zn", 0.0032, 0.2196, 0.4081], ["Zn", 0.8003, 0.042, 0.4539], ["O", 0.481, 0.9824, 0.2072], ["O", 0.9219, 0.9206, 0.1127], ["O", 0.6823, 0.27, 0.9534], ["O", 0.0827, 0.922, 0.5563], ["Zn", 0.1935, 0.8351, 0.6362], ["O", 0.6759, 0.8524, 0.235], ["Zn", 0.3857, 0.7551, 0.4646], ["Zn", 0.8286, 0.1967, 0.2565], ["O", 0.0832, 0.5712, 0.967], ["O", 0.2476, 0.135, 0.8637], ["Zn", 0.7379, 0.604, 0.2102], ["O", 0.9453, 0.6974, 0.5534], ["O", 0.4478, 0.0684, 0.6989], ["O", 0.4757, 0.4959, 0.2407], ["O", 0.7219, 0.8006, 0.9476], ["O", 0.4469, 0.1396, 0.9808], ["O", 0.9375, 0.8247, 0.3296], ["O", 0.5939, 0.6286, 0.1011], ["Zn", 0.2848, 0.3814, 0.817], ["Zn", 0.4048, 0.1637, 0.8204], ["O", 0.8634, 0.0828, 0.6136], ["Zn", 0.9871, 0.726, 0.2115], ["Zn", 0.1502, 0.237, 0.6315], ["Zn", 0.7907, 0.5283, 0.6867], ["Zn", 0.0248, 0.8057, 0.4618], ["O", 0.9965, 0.2504, 0.5645], ["Si", 0.1834, 0.0189, 0.8396], ["Si", 0.5615, 0.497, 0.1346], ["Zn", 0.5278, 0.4656, 0.8393], ["O", 0.7059, 0.1228, 0.3316], ["Zn", 0.4024, 0.1112, 0.25], ["O", 0.8473, 0.8833, 0.7227], ["Zn", 0.9745, 0.9671, 0.6613], ["O", 0.2331, 0.1477, 0.5363], ["O", 0.5739, 0.8682, 0.7094], ["O", 0.3669, 0.768, 0.2968], ["Si", 0.5582, 0.1271, 0.6447], ["Si", 0.9809, 0.259, 0.0698], ["O", 0.2302, 0.5297, 0.3059], ["O", 0.3219, 0.5279, 0.7317], ["O", 0.7656, 0.2649, 0.5547], ["Zn", 0.1371, 0.43, 0.0164], ["Zn", 0.6423, 0.0179, 0.2315], ["O", 0.9949, 0.2755, 0.9341], ["Zn", 0.5536, 0.6973, 0.7106], ["Zn", 0.0473, 0.6536, 0.819], ["O", 0.7351, 0.6427, 0.3686], ["O", 0.878, 0.2623, 0.7487], ["O", 0.4436, 0.3265, 0.8229], ["O", 0.1283, 0.7688, 0.1418], ["O", 0.6518, 0.1423, 0.7437], ["O", 0.513, 0.2463, 0.5971], ["Zn", 0.2838, 0.2027, 0.0173], ["Zn", 0.4564, 0.6816, 0.9896], ["O", 0.29, 0.1808, 0.1716], ["Zn", 0.9562, 0.1416, 0.8551], ["O", 0.3507, 0.3841, 0.4722], ["Zn", 0.6917, 0.6366, 0.9583], ["Zn", 0.2454, 0.369, 0.3571], ["O", 0.6223, 0.3826, 0.4373], ["Zn", 0.518, 0.2815, 0.9787], ["Zn", 0.5149, 0.8354, 0.2803], ["Zn", 0.3587, 0.6139, 0.2413], ["Zn", 0.0013, 0.3806, 0.7985], ["Zn", 0.371, 0.2218, 0.5069], ["O", 0.522, 0.4352, 0.0209], ["O", 0.0176, 0.3836, 0.116], ["Zn", 0.5031, 0.001, 0.0435], ["Si", 0.2959, 0.6597, 0.7569], ["O", 0.6895, 0.6562, 0.6274], ["Zn", 0.9826, 0.9702, 0.2564], ["Zn", 0.219, 0.8332, 0.2677], ["Zn", 0.7584, 0.0211, 0.7386], ["O", 0.7712, 0.8864, 0.4945], ["O", 0.0139, 0.5665, 0.335], ["O", 0.4502, 0.192, 0.3723], ["Zn", 0.3176, 0.5128, 0.5662], ["O", 0.8646, 0.4839, 0.544], ["Zn", 0.759, 0.3883, 0.0397], ["O", 0.0638, 0.0461, 0.7793], ["Zn", 0.9241, 0.6104, 0.9993], ["O", 0.3136, 0.8857, 0.5329], ["Zn", 0.596, 0.8581, 0.8679], ["O", 0.2939, 0.6977, 0.8874], ["O", 0.1472, 0.3505, 0.7352], ["O", 0.8455, 0.2427, 0.0994], ["O", 0.1555, 0.9836, 0.3088], ["Zn", 0.7868, 0.3869, 0.4395], ["O", 0.0453, 0.1521, 0.1155], ["Zn", 0.2055, 0.003, 0.4685], ["O", 0.3901, 0.7323, 0.6895], ["O", 0.12, 0.2871, 0.3204], ["O", 0.665, 0.4289, 0.7365], ["Si", 0.8755, 0.2201, 0.6175], ["O", 0.8358, 0.0415, 0.8873], ["O", 0.5507, 0.6265, 0.861], ["Zn", 0.1528, 0.1378, 0.2346], ["Zn", 0.8109, 0.7714, 0.6119], ["O", 0.9765, 0.7618, 0.9177], ["O", 0.4466, 0.5948, 0.4875], ["Zn", 0.8613, 0.8685, 0.8854], ["Zn", 0.0104, 0.4125, 0.2734], ["O", 0.9544, 0.5308, 0.7511], ["O", 0.8873, 0.328, 0.3334], ["Zn", 0.2002, 0.6598, 0.0376]]}, "structure_after_r2scan": {"lattice_angstrom": [[11.857, 0.037, -0.032], [0.037, 11.723, 0.01], [-0.032, 0.01, 12.238]], "sites_fractional": [["O", 0.6871, 0.4468, 0.1746], ["Zn", 0.0202, 0.5485, 0.6017], ["O", 0.465, 0.8596, 0.9586], ["Zn", 0.716, 0.2873, 0.8002], ["O", 0.9298, 0.0926, 0.3534], ["O", 0.1542, 0.5368, 0.51], ["O", 0.3429, 0.642, 0.088], ["O", 0.2583, 0.9299, 0.7639], ["O", 0.8024, 0.5156, 0.9534], ["O", 0.1747, 0.9424, 0.9521], ["Zn", 0.6202, 0.369, 0.596], ["O", 0.159, 0.7293, 0.392], ["Zn", 0.4075, 0.9101, 0.6701], ["Zn", 0.7711, 0.8088, 0.3561], ["Si", 0.141, 0.5927, 0.3867], ["Zn", 0.6091, 0.6496, 0.4768], ["O", 0.8547, 0.6749, 0.1327], ["Zn", 0.3116, 0.8535, 0.9105], ["O", 0.6723, 0.0109, 0.0727], ["Zn", 0.7512, 0.1244, 0.9979], ["O", 0.1687, 0.6909, 0.7117], ["Zn", 0.5998, 0.2065, 0.4193], ["Zn", 0.8811, 0.6034, 0.4338], ["O", 0.5477, 0.8037, 0.4416], ["Zn", 0.6131, 0.9035, 0.5451], ["Zn", 0.05, 0.8749, 0.0281], ["Zn", 0.4813, 0.4543, 0.3941], ["O", 0.6012, 0.0665, 0.5411], ["Zn", 0.7677, 0.8603, 0.0969], ["O", 0.262, 0.3563, 0.9731], ["Zn", 0.0057, 0.2259, 0.4124], ["Zn", 0.8086, 0.042, 0.4531], ["O", 0.4832, 0.9836, 0.2069], ["O", 0.9254, 0.9154, 0.1204], ["O", 0.6845, 0.2689, 0.9513], ["O", 0.0824, 0.9239, 0.5558], ["Zn", 0.1932, 0.8346, 0.6352], ["O", 0.677, 0.8471, 0.2348], ["Zn", 0.3857, 0.7567, 0.4603], ["Zn", 0.8285, 0.1987, 0.2593], ["O", 0.0818, 0.5702, 0.9663], ["O", 0.2469, 0.1358, 0.8659], ["Zn", 0.7377, 0.6058, 0.213], ["O", 0.9481, 0.6992, 0.5511], ["O", 0.4435, 0.0689, 0.7018], ["O", 0.4781, 0.497, 0.2409], ["O", 0.7222, 0.7997, 0.9465], ["O", 0.4476, 0.1365, 0.9829], ["O", 0.9342, 0.8263, 0.332], ["O", 0.5932, 0.6301, 0.1001], ["Zn", 0.2843, 0.3797, 0.819], ["Zn", 0.4062, 0.1586, 0.8264], ["O", 0.8626, 0.0817, 0.6131], ["Zn", 0.9794, 0.7439, 0.203], ["Zn", 0.15, 0.2387, 0.6329], ["Zn", 0.7926, 0.5273, 0.6822], ["Zn", 0.026, 0.8085, 0.4591], ["O", 0.9958, 0.2523, 0.5653], ["Si", 0.1826, 0.0186, 0.839], ["Si", 0.5625, 0.4968, 0.1359], ["Zn", 0.5277, 0.465, 0.8335], ["O", 0.7074, 0.1198, 0.3338], ["Zn", 0.4034, 0.1146, 0.2509], ["O", 0.8489, 0.8795, 0.7221], ["Zn", 0.9759, 0.9657, 0.662], ["O", 0.229, 0.151, 0.5339], ["O", 0.579, 0.8702, 0.7094], ["O", 0.368, 0.768, 0.2973], ["Si", 0.5519, 0.1312, 0.6474], ["Si", 0.9794, 0.2564, 0.0694], ["O", 0.2299, 0.529, 0.3053], ["O", 0.3252, 0.5233, 0.7273], ["O", 0.7641, 0.2662, 0.555], ["Zn", 0.1356, 0.4267, 0.018], ["Zn", 0.6468, 0.0169, 0.2305], ["O", 0.9869, 0.2766, 0.9366], ["Zn", 0.5571, 0.6965, 0.7114], ["Zn", 0.0473, 0.6549, 0.821], ["O", 0.7356, 0.638, 0.3693], ["O", 0.8776, 0.2632, 0.7465], ["O", 0.4454, 0.325, 0.8281], ["O", 0.1279, 0.7711, 0.1408], ["O", 0.65, 0.1424, 0.7413], ["O", 0.5042, 0.2536, 0.6051], ["Zn", 0.2848, 0.2004, 0.0187], ["Zn", 0.4574, 0.6779, 0.9898], ["O", 0.292, 0.1879, 0.1714], ["Zn", 0.9528, 0.1424, 0.8534], ["O", 0.3492, 0.3852, 0.4684], ["Zn", 0.6915, 0.6336, 0.9595], ["Zn", 0.2477, 0.3652, 0.353], ["O", 0.6201, 0.3825, 0.4389], ["Zn", 0.5184, 0.2814, 0.9794], ["Zn", 0.5159, 0.8346, 0.2796], ["Zn", 0.3567, 0.6136, 0.2377], ["Zn", 0.9993, 0.3822, 0.8016], ["Zn", 0.3697, 0.2223, 0.5075], ["O", 0.5205, 0.4345, 0.0259], ["O", 0.0155, 0.3829, 0.1161], ["Zn", 0.5052, 0.9961, 0.0472], ["Si", 0.2972, 0.6564, 0.7565], ["O", 0.6892, 0.6558, 0.6246], ["Zn", 0.9849, 0.9731, 0.2593], ["Zn", 0.2187, 0.832, 0.2653], ["Zn", 0.7561, 0.0179, 0.7353], ["O", 0.7702, 0.8879, 0.4953], ["O", 0.0135, 0.5648, 0.3369], ["O", 0.4483, 0.1911, 0.375], ["Zn", 0.3192, 0.5126, 0.5648], ["O", 0.8669, 0.4835, 0.5441], ["Zn", 0.7598, 0.3861, 0.0408], ["O", 0.0619, 0.0462, 0.7798], ["Zn", 0.9243, 0.6124, 0.0021], ["O", 0.3144, 0.8851, 0.5349], ["Zn", 0.5959, 0.8576, 0.8657], ["O", 0.2951, 0.6894, 0.8853], ["O", 0.1453, 0.349, 0.7391], ["O", 0.8452, 0.237, 0.1032], ["O", 0.1576, 0.9852, 0.3095], ["Zn", 0.785, 0.3895, 0.4399], ["O", 0.0516, 0.1494, 0.1098], ["Zn", 0.2052, 0.0034, 0.4678], ["O", 0.3922, 0.7324, 0.6938], ["O", 0.1191, 0.2854, 0.3179], ["O", 0.665, 0.4302, 0.7331], ["Si", 0.8748, 0.2214, 0.6179], ["O", 0.8323, 0.0392, 0.884], ["O", 0.5523, 0.6257, 0.8609], ["Zn", 0.1547, 0.1392, 0.2327], ["Zn", 0.8122, 0.7709, 0.6096], ["O", 0.9785, 0.7642, 0.9199], ["O", 0.4478, 0.5959, 0.4884], ["Zn", 0.8596, 0.8666, 0.8814], ["Zn", 0.0089, 0.4132, 0.2699], ["O", 0.9551, 0.5342, 0.7486], ["O", 0.8856, 0.3316, 0.3348], ["Zn", 0.1974, 0.6598, 0.037]]}, "run_times": ["r²SCAN and HSE06 on the channel's crystal in our DFT code (4 atoms): 11 s on 16 vCPUs (Intel Xeon).", "melt, quench and vibrations of the glass with PET-MAD, 6 runs (137 atoms): 2,350 to 3,089 s each on 4 vCPUs (AMD EPYC).", "r²SCAN relaxation of the glass in our DFT code, 6 runs (137 atoms): 147 to 1,502 s each on 16 vCPUs (AMD EPYC, Intel Xeon).", "levels of the glass in our DFT code, once with HSE06 and twice with dielectric-dependent PBE0, 6 runs (137 atoms): 474 to 1,198 s each on 16 vCPUs (AMD EPYC, Intel Xeon).", "melt and quench of the insulator on the channel with PET-MAD, 10 runs (322 atoms): 1,281 to 2,316 s each on 16 vCPUs (AMD EPYC).", "r²SCAN relaxation of the stack in our DFT code, 10 runs (412 atoms): 392 to 889 s each on 16 vCPUs (AMD EPYC, Intel Xeon)."]}